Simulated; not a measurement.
{"material": "amorphous SiO₂/largely crystalline HfO₂ with an oxide layer of 50% Bi and 50% Sc, at 3.6×10¹⁴ cations/cm²", "family": "thinner and thicker dipole layers between amorphous silica and largely crystalline hafnia", "design": {"dopant": "Sc", "codopant": "Bi", "share": 50, "cations": 4}, "added_cations_1e14_per_cm2": {"Bi": 1.81, "Sc": 1.81}, "method": "Learned potentials made this structure. NEP89 quenched the two films, and PET-MAD relaxed them, and then, with every mass set to 25 u, melted the middle of the stack at 5000 K, held it at 3200 K for 4.5 ps, cooled it to 1400 K in 9 ps and then to 100 K, and relaxed it. r²SCAN at 500 eV (PAW, Γ point, dipole correction) then relaxed it for up to 12 steps, towards 0.12 eV/Å. Atoms tagged 0 stayed where the potentials put them, and those tagged 2 moved as one body. The undoped stacks' and crystalline oxides' values were calculated beforehand in the DFT code, with the same PAW files. A threshold shift is the vacuum step of a blank, which is the same stack with a layer of HfO₂, less this stack's. The blank's layer has as many cations as this one. What HSE06 adds to the blank is taken from a blank with eight. No cell was tested for whether bonds still join the silica to the hafnia.", "check_against_measurements": "At this dose the method failed its check. With La, Al and Y, mean shifts from the blank were 0.165 V off, where predicting no shift gives 0.166, though the three came out in the measured order. From the stack with no layer, which wasn't the check's zero, they were 0.05 V off. The measured values were interpolated or scaled from other doses, and the other elements and quantities are unchecked at this one. No measured shift was compared for Bi. Measured with Sc alone, in other stacks: −0.05 V for a whole film of its oxide, with fixed charge taken out (Adachi et al., ECS Transactions 11(4), 157, 2007).", "limits": "There is no silicon channel, gate metal or fixed charge, and the layer was put at the interface by hand. The potentials have no explicit long-range electrostatics. PET-MAD's energies favour large dipoles more than r²SCAN's do, so it probably exaggerates differences between layers. The slab's free faces can set its gap. The melt's height is fixed by an assumed volume for each oxide, which the added thickness mostly repeats.", "note": "This is one small glass. Its step scatters from glass to glass by 0.6 to 1.2 V, depending on the layer, so only the mean of many is a prediction. A state's shares are as the DFT code divides it among the atoms, and another division would give other shares.", "zero_of_the_shifts": "The blank only adds HfO₂ to HfO₂, which should shift nothing, yet its vacuum step lies 0.21 ± 0.05 V from that of the stack with no layer, for an unknown cause. So the zero of these shifts is unsure by about that much, and those from the blank were mostly more negative than the measured ones.", "threshold_shift_of_all_cells_V": {"mean": -0.332, "standard_error": 0.062, "cells": 126, "mean_from_the_stack_with_no_layer": -0.119}, "r2SCAN": {"vacuum_step_hafnia_less_silica_eV": -1.21, "slab_gap_eV": 3.893, "highest_filled_state_shares": {"O": 0.94, "Si": 0.0, "Hf": 0.03, "Sc": 0.01, "Bi": 0.01}, "lowest_empty_state_shares": {"O": 0.4, "Si": 0.02, "Hf": 0.04, "Sc": 0.01, "Bi": 0.53}, "threshold_shift_V": 0.128, "largest_force_left_eV_per_angstrom": 0.054, "dopants": {"Bi": {"effective_coordination_number": 3.49, "oxygen_bond_angstrom": 2.151, "share_of_its_oxygens_on_Si": 0.71, "share_of_its_oxygens_on_Hf": 0.29}, "Sc": {"effective_coordination_number": 4.89, "oxygen_bond_angstrom": 2.089, "share_of_its_oxygens_on_Si": 0.22, "share_of_its_oxygens_on_Hf": 0.78}}, "Si_O_Si_bridges": 42, "oxygens_on_one_Si": 12, "O_O_bonds": 0}, "structure_from_the_learned_potentials": {"cell_angstrom": [10.5, 10.5, 28.0], "elements": "O O Si Si Si Si O Si O O O Si O O O O O O O O Si Si Si Si O O O O O O O Si O O O O O O Si O Si O O O Si Si Si Si O O Si Si Si O O O Si O O O O O O Si Si Si O O O O O O Hf O O O Hf O Hf O O Hf Hf O Hf O O O O Hf O Hf Hf O O O O O O O O O O O O O O O O Hf O O Hf Hf O Hf O O O O Hf Hf Hf O Hf Hf Hf Hf O O O O O O Hf O O O O Hf Hf O O Hf Sc O O O O Sc Bi O Bi O", "tags": "0100001111100111010100100100001000100110110110111110111110110001001100001121112222212221222111221122212121111112122221121212122112112221121121211111111111", "positions_angstrom": [[1.488, 1.186, 6.931], [3.429, 1.247, 10.05], [5.208, 3.607, 6.275], [2.001, 6.512, 8.496], [0.108, 1.765, 7.626], [2.524, 10.424, 6.705], [8.738, 1.653, 11.215], [5.21, 9.575, 13.999], [3.423, 3.055, 11.87], [3.043, 0.559, 12.646], [7.803, 2.014, 13.623], [10.142, 4.735, 7.926], [2.964, 9.984, 8.224], [9.837, 10.264, 10.123], [4.895, 9.537, 10.062], [5.381, 0.43, 14.807], [0.076, 7.246, 5.132], [9.804, 7.864, 9.889], [6.92, 10.474, 6.144], [5.712, 8.384, 18.396], [5.449, 0.636, 6.478], [6.545, 5.991, 6.417], [4.864, 3.765, 11.59], [3.738, 6.014, 6.14], [5.057, 3.62, 7.892], [6.92, 3.773, 9.494], [7.717, 6.801, 5.661], [5.443, 2.107, 5.798], [2.614, 6.814, 5.308], [1.752, 9.341, 5.774], [2.002, 7.206, 9.93], [5.653, 4.68, 8.955], [9.348, 0.839, 7.116], [1.266, 7.563, 7.5], [7.498, 9.003, 10.776], [9.539, 5.99, 7.105], [3.376, 6.123, 7.725], [5.492, 7.5, 11.662], [8.039, 4.619, 10.255], [9.103, 8.836, 6.246], [5.926, 9.001, 11.182], [0.128, 1.977, 9.207], [10.342, 3.314, 7.145], [5.906, 8.31, 14.762], [7.657, 2.49, 12.111], [9.23, 7.217, 6.061], [2.714, 1.613, 11.48], [5.689, 9.962, 17.934], [4.645, 4.668, 10.206], [9.304, 4.631, 9.315], [10.181, 1.259, 10.574], [4.172, 0.146, 9.103], [6.382, 6.211, 12.052], [8.29, 3.983, 11.753], [0.312, 6.369, 11.751], [1.212, 8.905, 11.652], [0.674, 7.61, 10.825], [7.96, 9.428, 8.341], [1.031, 1.565, 11.473], [5.789, 9.89, 12.518], [6.523, 4.466, 5.849], [3.907, 4.44, 5.712], [3.986, 0.092, 5.958], [8.755, 9.117, 9.755], [1.427, 7.761, 5.883], [8.323, 10.082, 6.914], [6.055, 2.615, 11.7], [5.37, 5.002, 12.545], [5.176, 6.732, 5.95], [1.083, 5.178, 8.536], [6.45, 5.825, 8.068], [5.37, 0.556, 8.097], [7.713, 1.686, 18.657], [7.29, 5.996, 10.691], [7.524, 4.293, 21.046], [0.649, 8.227, 17.233], [4.045, 7.1, 15.331], [0.624, 5.577, 17.272], [7.525, 8.074, 22.425], [0.53, 6.827, 20.844], [4.025, 4.299, 21.056], [5.776, 5.41, 21.329], [4.023, 8.077, 22.431], [8.249, 2.415, 16.726], [5.775, 0.166, 21.338], [0.525, 4.298, 21.055], [9.275, 1.528, 22.818], [5.577, 5.781, 19.101], [2.274, 1.533, 22.825], [4.025, 2.829, 22.449], [5.775, 1.53, 22.815], [0.675, 6.932, 18.781], [6.872, 1.646, 15.356], [2.292, 5.645, 19.197], [2.275, 9.225, 22.862], [2.275, 3.978, 22.868], [5.762, 6.004, 15.741], [8.062, 7.645, 17.081], [9.271, 3.973, 22.867], [0.528, 9.552, 21.045], [4.017, 1.58, 20.862], [3.72, 5.639, 17.096], [2.273, 6.783, 22.809], [5.862, 2.801, 18.521], [7.523, 1.575, 20.86], [9.277, 0.442, 19.173], [9.266, 3.002, 18.969], [3.769, 3.071, 17.121], [9.173, 5.37, 15.574], [5.5, 4.366, 17.032], [4.193, 0.079, 17.514], [4.013, 6.828, 20.845], [7.434, 6.688, 18.618], [0.527, 8.075, 22.43], [5.777, 9.221, 22.857], [2.275, 0.171, 21.343], [7.525, 9.548, 21.039], [7.456, 6.395, 13.237], [6.878, 0.219, 17.098], [4.023, 9.552, 21.045], [2.219, 9.607, 17.666], [0.525, 2.828, 22.45], [4.038, 1.82, 18.736], [9.276, 6.778, 22.797], [0.472, 1.641, 18.655], [9.275, 5.409, 21.329], [2.274, 5.415, 21.334], [3.983, 7.038, 18.665], [5.84, 0.381, 19.294], [5.778, 3.975, 22.868], [7.423, 4.928, 17.621], [2.239, 2.88, 19.12], [5.773, 6.781, 22.796], [0.527, 1.58, 20.863], [7.525, 2.826, 22.446], [2.275, 0.393, 19.25], [5.884, 3.249, 15.481], [9.274, 9.218, 22.855], [9.563, 7.55, 14.322], [9.311, 4.185, 17.225], [9.276, 0.165, 21.338], [2.334, 8.188, 19.157], [7.523, 6.822, 20.841], [2.189, 4.2, 17.647], [7.545, 7.051, 15.278], [9.314, 5.985, 19.131], [0.949, 0.457, 17.095], [2.14, 6.683, 14.857], [0.588, 3.084, 17.102], [0.35, 6.935, 15.702], [9.55, 5.641, 13.266], [3.696, 8.838, 13.999], [1.76, 9.654, 13.477], [3.58, 8.182, 16.878]]}, "structure_after_r2SCAN": {"cell_angstrom": [10.5, 10.5, 28.0], "elements": "O O Si Si Si Si O Si O O O Si O O O O O O O O Si Si Si Si O O O O O O O Si O O O O O O Si O Si O O O Si Si Si Si O O Si Si Si O O O Si O O O O O O Si Si Si O O O O O O Hf O O O Hf O Hf O O Hf Hf O Hf O O O O Hf O Hf Hf O O O O O O O O O O O O O O O O Hf O O Hf Hf O Hf O O O O Hf Hf Hf O Hf Hf Hf Hf O O O O O O Hf O O O O Hf Hf O O Hf Sc O O O O Sc Bi O Bi O", "tags": "0100001111100111010100100100001000100110110110111110111110110001001100001121112222212221222111221122212121111112122221121212122112112221121121211111111111", "positions_angstrom": [[1.488, 1.186, 6.931], [3.454, 1.32, 9.987], [5.208, 3.607, 6.275], [2.001, 6.512, 8.496], [0.108, 1.765, 7.626], [2.524, 10.424, 6.705], [8.85, 1.795, 11.436], [5.299, 9.973, 14.091], [3.504, 3.1, 11.881], [3.105, 0.595, 12.559], [7.882, 2.441, 13.826], [10.142, 4.735, 7.926], [2.964, 9.984, 8.224], [9.75, 10.371, 10.194], [4.882, 9.598, 10.132], [5.532, 0.876, 14.814], [0.076, 7.246, 5.132], [9.818, 7.964, 9.881], [6.92, 10.474, 6.144], [5.731, 9.036, 18.638], [5.449, 0.636, 6.478], [6.545, 5.991, 6.417], [4.936, 3.844, 11.62], [3.738, 6.014, 6.14], [5.057, 3.62, 7.892], [6.942, 3.865, 9.57], [7.717, 6.801, 5.661], [5.443, 2.107, 5.798], [2.614, 6.814, 5.308], [1.752, 9.341, 5.774], [1.973, 7.193, 9.941], [5.653, 4.68, 8.955], [9.348, 0.839, 7.116], [1.266, 7.563, 7.5], [7.48, 9.077, 10.806], [9.539, 5.99, 7.105], [3.376, 6.123, 7.725], [5.499, 7.636, 11.8], [8.059, 4.76, 10.299], [9.103, 8.836, 6.246], [5.926, 9.121, 11.271], [0.093, 1.998, 9.208], [10.342, 3.314, 7.145], [5.984, 8.771, 14.958], [7.756, 2.701, 12.25], [9.23, 7.217, 6.061], [2.773, 1.685, 11.432], [5.672, 10.611, 18.192], [4.657, 4.704, 10.214], [9.295, 4.699, 9.315], [10.194, 1.347, 10.628], [4.172, 0.146, 9.103], [6.42, 6.348, 12.129], [8.372, 4.171, 11.804], [0.221, 6.472, 11.79], [1.245, 8.953, 11.645], [0.664, 7.666, 10.831], [7.96, 9.428, 8.341], [1.093, 1.644, 11.449], [5.849, 10.08, 12.57], [6.523, 4.466, 5.849], [3.907, 4.44, 5.712], [3.986, 0.092, 5.958], [8.732, 9.186, 9.783], [1.427, 7.761, 5.883], [8.323, 10.082, 6.914], [6.158, 2.73, 11.797], [5.433, 5.1, 12.55], [5.176, 6.732, 5.95], [1.083, 5.178, 8.536], [6.45, 5.825, 8.068], [5.37, 0.556, 8.097], [7.692, 2.343, 18.919], [7.309, 6.139, 10.75], [7.509, 5.02, 21.32], [0.668, 8.843, 17.432], [4.048, 7.664, 15.604], [0.558, 6.216, 17.54], [7.51, 8.8, 22.699], [0.515, 7.554, 21.117], [4.01, 5.025, 21.329], [5.76, 6.136, 21.603], [4.008, 8.803, 22.705], [8.25, 3.004, 16.966], [5.76, 0.892, 21.612], [0.51, 5.024, 21.329], [9.259, 2.254, 23.092], [5.58, 6.479, 19.392], [2.259, 2.259, 23.099], [4.009, 3.555, 22.723], [5.76, 2.256, 23.089], [0.65, 7.61, 19.028], [6.909, 2.142, 15.56], [2.269, 6.34, 19.453], [2.26, 9.952, 23.136], [2.26, 4.704, 23.142], [5.726, 6.468, 15.885], [8.059, 8.13, 17.184], [9.256, 4.7, 23.141], [0.512, 10.278, 21.319], [4.002, 2.306, 21.136], [3.741, 6.265, 17.378], [2.258, 7.509, 23.082], [5.837, 3.446, 18.8], [7.508, 2.302, 21.134], [9.255, 1.106, 19.448], [9.226, 3.663, 19.229], [3.728, 3.703, 17.397], [9.138, 5.856, 15.769], [5.489, 4.912, 17.248], [4.181, 0.727, 17.768], [3.998, 7.554, 21.119], [7.426, 7.334, 18.827], [0.512, 8.802, 22.704], [5.762, 9.948, 23.131], [2.26, 0.898, 21.617], [7.51, 10.274, 21.313], [7.457, 6.592, 13.352], [6.85, 0.845, 17.332], [4.008, 10.279, 21.319], [2.218, 10.252, 17.907], [0.509, 3.555, 22.724], [4.002, 2.471, 19.012], [9.261, 7.504, 23.071], [0.46, 2.292, 18.928], [9.26, 6.135, 21.603], [2.259, 6.142, 21.608], [3.979, 7.69, 18.938], [5.83, 1.035, 19.548], [5.763, 4.701, 23.142], [7.394, 5.539, 17.881], [2.225, 3.572, 19.409], [5.758, 7.507, 23.07], [0.511, 2.306, 21.136], [7.51, 3.553, 22.72], [2.279, 1.075, 19.504], [5.86, 3.697, 15.758], [9.258, 9.945, 23.129], [9.599, 7.891, 14.361], [9.28, 4.769, 17.456], [9.261, 0.892, 21.612], [2.318, 8.876, 19.404], [7.508, 7.548, 21.115], [2.166, 4.861, 17.931], [7.521, 7.441, 15.402], [9.29, 6.717, 19.415], [0.904, 1.087, 17.399], [2.115, 7.322, 15.11], [0.583, 3.72, 17.383], [0.281, 7.506, 15.92], [9.557, 5.908, 13.454], [3.778, 9.247, 14.187], [1.781, 9.767, 13.451], [3.604, 8.806, 17.125]]}, "run_times": ["melt and quench of 2 cells with the learned potential PET-MAD, 64 runs (154 atoms): 2,175 to 4,203 s each on 4 vCPUs (AMD EPYC, Intel Xeon).", "r²SCAN relaxation, 128 runs (154 atoms): 75 to 1,168 s each on 16 vCPUs (AMD EPYC, Intel Xeon).", "HSE06 single point, 4 runs (154 atoms): 345 to 671 s each on 16 vCPUs (AMD EPYC, Intel Xeon)."]}